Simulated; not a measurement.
{"formula": "Ca(N3)2", "space_group": "Fddd", "property": "orbital make-up of the electronic states", "method": {"name": "r²SCAN, with Löwdin's projections of the states", "program": "our DFT code", "known_error": "In our tests on 61 crystals, our DFT code and VASP agreed within 0.05 eV on a centre and 1 point on a share nine times in ten, but another choice of orbitals often changes a share by 10 to 60% of itself, and typically moves a centre by 0.1 eV, or by 0.3 for an early metal's d and 0.7 for a metal's p."}, "notes": ["Our DFT code projects the states on free atoms' orbitals, made orthogonal by Löwdin's method, and our own script averages over energy, so counts and shares are approximate.", "A shell's centre is the mean energy of the middle 80% of its filled states, over all its element's atoms, and its marks are the means around their 10% and 90% points. Its count includes its share of the bonds, so a formally empty shell has one too.", "What a shell has below the lowest energy that is counted, as in the 2s bands of N, O and F, is left out, so its count can be short.", "Energies are from the valence-band top, and states are counted down to −12 eV. A shell may have gaps between its marks, so its centre is a mean and needn't be a level. Weight in a distant band can pull a mark far out, and the centre too.", "The shares of the highest filled and the lowest empty state are means over any states that are degenerate with them. Those within 0.3 eV can differ, since a flatter band nearby can outweigh that state.", "The rest of the states lies in shells that aren't named, such as most elements' outer s, or in no orbital, as between the atoms. Most metals' empty p shells aren't projected on, so their neighbours' counts and shares take in part of that weight.", "The empty d shell of Ca is projected on for the shares, and not for the counts.", "The d shell of Ca is wide enough to take in part of the neighbours' states, so its weight in the filled states can be too high.", "The remaining notes are on the crystal's structure and ground state.", "r²SCAN makes azides too stable beside N₂. So an azide can seem stable though the real one would release energy by giving off N₂.", "The gap in r²SCAN is typically 20 to 30% too narrow, by our tests."], "caution": "The crystal's structure or ground state is in some doubt; see the notes after the results.", "structure": {"origin_choice": 2, "cell": {"a": 5.91, "b": 11.049, "c": 11.279}, "sites": [["Ca", "8a", 0.125, 0.125, 0.125], ["N", "16g", 0.125, 0.125, 0.4995], ["N", "32h", 0.0262, 0.3067, 0.9985]], "relaxed_in": "r²SCAN", "starting_structure": "a calculated one from the Materials Project"}, "values": {"filled_shells": {"N 2p": {"electrons_per_atom": 3.3, "centre_eV": -4.36, "lower_mark_eV": -7.5, "upper_mark_eV": -0.4}}, "shares_within_0.3_eV_of_the_valence_band_top_percent": {"N 2p": 96, "Ca 3d": 2, "the rest": 1}, "shares_within_0.3_eV_of_the_conduction_band_bottom_percent": {"N 2p": 61, "Ca 3d": 32, "the rest": 7}, "shares_of_the_highest_filled_state_percent": {"N 2p": 94, "Ca 3d": 5, "the rest": 1}, "shares_of_the_lowest_empty_state_percent": {"N 2p": 60, "Ca 3d": 32, "the rest": 8}}, "ground_state": {"method": "r²SCAN", "program": "our DFT code", "energy_above_hull_meV_per_atom": 86, "magnetic_order": "none"}, "notes_on_the_results": {"notes": ["The remaining notes are on the crystal's structure and ground state.", "Learned potentials relaxed some other structures of this formula and put them higher, and DFT didn't calculate them, so one may still be lower."]}, "run_times": {"this_property": ["Our DFT code, r²SCAN single point with density of states, 2 runs (14 atoms, 6×6×6 k-mesh, 12×12×12 k-mesh for the density of states): 21 to 23 s each on 16 vCPUs (AMD EPYC).", "Of these, the runs added for the analysis of the shells used 6.1 vCPU-minutes.", "Of these, the runs added for the analysis of the band edges used 5.6 vCPU-minutes."]}}